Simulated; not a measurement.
{"material": "amorphous Si₆₆Zr₁₉La₁₅ oxynitride with 59% N", "nominal_atomic_percent": {"La": 6.03, "N": 35.27, "O": 24.51, "Si": 26.54, "Zr": 7.64}, "how_its_cells_were_made": "The learned potential PET-MAD-S 1.6 cooled 6 melts of about 100 atoms (starting temperature 3700 to 4000 K) at 81 to 89 K/ps, with its pressure corrected to DFT's, to 45% of their starting temperature, and then to 300 K in a few ps. VASP, in r²SCAN+rVV10 without spin, then relaxed each glass's atoms and volume at 0 K. Springs kept the hot anions from pairing. So fast a quench leaves more disorder than a real glass has, and the composition may really crystallise or unmix.", "cell": "Number 4 of 6. One cell's values scatter about the glass's.", "atoms_in_the_cell": {"La": 6, "N": 36, "O": 25, "Si": 27, "Zr": 8}, "structure": {"method": "A learned potential's quench, last relaxed in r²SCAN+rVV10 by our DFT code.", "cubic_cell_side_angstrom": 11.024, "positions_angstrom": {"La": [[7.83, 9.97, 7.27], [4.51, 4.48, 6.35], [8.43, 2.32, 6.83], [1.94, 3.49, 3.02], [3.4, 9.2, 6.04], [0.78, 9.14, 9.79]], "N": [[5.94, 6.07, 7.42], [9.16, 4.09, 0.17], [6.13, 2.01, 10.9], [9.88, 4.13, 6.02], [2.46, 6.47, 4.45], [4.55, 10.88, 3.98], [3.82, 3.91, 10.47], [1.72, 2.39, 9.37], [10.69, 8.6, 0.82], [0.74, 2.49, 4.74], [7.28, 8.18, 8.56], [10.52, 6.57, 4.54], [9.15, 6.57, 2.01], [8.0, 4.61, 8.92], [4.86, 0.46, 6.36], [4.34, 2.58, 8.01], [9.14, 6.9, 10.23], [5.69, 10.29, 0.83], [8.95, 6.43, 7.13], [3.56, 6.19, 1.67], [5.54, 6.57, 10.12], [4.88, 10.88, 9.16], [3.81, 1.2, 0.36], [0.85, 6.17, 6.85], [3.97, 2.66, 4.69], [0.59, 2.89, 1.14], [1.59, 10.44, 1.08], [8.98, 1.93, 1.62], [9.7, 2.39, 9.13], [7.63, 8.34, 0.94], [10.84, 4.87, 8.68], [4.56, 3.52, 1.95], [6.36, 5.77, 1.6], [2.28, 0.32, 5.55], [10.17, 4.17, 3.08], [3.64, 8.66, 10.67]], "O": [[7.85, 10.4, 2.54], [7.0, 4.04, 6.39], [2.07, 8.41, 2.51], [2.59, 1.35, 2.5], [8.13, 10.85, 10.85], [1.81, 6.65, 9.55], [0.9, 6.05, 2.3], [9.35, 8.74, 5.46], [6.5, 2.46, 3.49], [9.18, 2.13, 4.59], [5.12, 4.87, 3.86], [0.22, 1.47, 7.23], [6.84, 1.12, 8.05], [2.57, 9.68, 8.26], [0.98, 8.55, 5.53], [7.76, 6.72, 4.71], [5.43, 8.13, 2.73], [9.84, 8.81, 8.33], [4.61, 8.29, 8.14], [10.65, 10.94, 5.5], [10.9, 9.56, 3.32], [7.33, 0.31, 5.16], [0.26, 0.41, 9.83], [2.73, 4.7, 8.24], [6.02, 9.18, 5.74]], "Si": [[5.82, 10.67, 5.13], [9.11, 7.09, 5.44], [7.39, 10.03, 1.04], [0.82, 1.1, 5.71], [10.39, 5.88, 2.94], [8.85, 7.58, 8.7], [5.17, 1.1, 7.92], [4.9, 5.22, 2.21], [10.03, 3.29, 1.51], [1.33, 5.6, 8.4], [3.9, 9.43, 9.17], [3.14, 3.19, 9.02], [10.3, 3.32, 4.61], [2.32, 6.81, 2.77], [4.63, 2.75, 0.42], [5.09, 3.16, 3.55], [3.75, 1.02, 5.1], [0.72, 9.28, 1.92], [10.36, 5.29, 7.06], [1.05, 6.85, 5.29], [5.25, 0.49, 10.72], [5.86, 7.28, 8.56], [9.57, 4.06, 9.51], [0.27, 1.72, 8.83], [10.76, 9.46, 4.91], [7.39, 5.24, 7.43], [9.3, 7.72, 0.73]], "Zr": [[3.53, 5.98, 10.49], [7.21, 7.2, 2.85], [8.0, 1.23, 3.28], [8.23, 1.81, 10.73], [3.54, 10.77, 2.02], [1.58, 1.36, 0.32], [5.3, 8.12, 0.72], [7.61, 5.59, 10.9]]}}, "density": {"method": "The volume that VASP's r²SCAN+rVV10 gave after the learned potential's quench.", "known_error": "It was 4% from the measured density (root mean square) in 45 oxide glasses and dense films.", "g_per_cm3": 4.0}, "thermal_conductivity": {"method": "Calculated by the harmonic theory of Allen and Feldman, in r²SCAN+rVV10 without spin, by our plane-wave PAW DFT code. That relaxed the cell's atoms again at its volume, to 0.003 eV/Å, and found its force constants by perturbation theory, at 500 eV and Γ. They were interpolated to 4×4×4 wavevectors, with the long-ranged forces of the Born charges. A mode's diffusivity sums its couplings to the others by the heat flux, and we gave that sum's delta function a Gaussian's standard deviation of 1.4 meV, which is four spacings of the lower half of the modes. The modes have Bose–Einstein statistics, and the structure is frozen at every temperature. Anharmonicity, the long free paths of sound waves, any electrons' heat and a film's interfaces are left out.", "known_error": "It usually reads low, and it failed its check on films. For about 55 bulk oxide glasses at room temperature, it gave a median 0.8 of the measured value, and 0.65 to 1.1 for eight in ten. About a quarter of those were measured as diffusivities, which we multiplied by our own heat capacities. For 19 oxide and nitride films the median was 0.8 too, but that range was 0.5 to 1.6, and it predicted the changes between one laboratory's films no better than assuming none. In–Zn and In–Ga–Zn oxides read 0.45 to 0.75, and no oxide of Hf or Zr could be checked. Other temperatures are nearly unchecked, and the cold values can be much lower still, as Si₃N₄'s was at 100 K.", "at_300_k_w_per_m_k": 0.766, "along_x_y_and_z_at_300_k_w_per_m_k": [0.733, 0.755, 0.809], "by_temperature_w_per_m_k": {"100 K": 0.354, "150 K": 0.504, "200 K": 0.617, "250 K": 0.701, "300 K": 0.766, "400 K": 0.853, "500 K": 0.906, "600 K": 0.941}}, "dielectric_response": {"method": "Perturbation theory in r²SCAN+rVV10 by our DFT code, on a shifted 2×2×2 mesh, with the ions' part from the harmonic modes at Γ. One soft mode can dominate that part in a cell.", "known_error": "These weren't themselves checked against measurements. In 356 oxide cells both constants were a median 2% above those of a method in VASP, whose static constant erred by about 25% against measured oxides. That one was 1.6 to 1.8 times too high for five of nine films with much La or Zr, and only 0.4 to 0.6 of the four highest measured constants, those of Nb₂O₅, SrTa₂O₆, LaLuO₃ and a bismuth borate.", "electronic_dielectric_constant": 4.19, "static_dielectric_constant": 11.9, "mean_born_charges_e": {"La": 4.15, "N": -2.6, "O": -2.19, "Si": 3.28, "Zr": 4.37}}, "run_times": ["r²SCAN+rVV10 relaxation, perturbation theory with a field and Allen–Feldman sums in our DFT code (102 atoms): 497 s on 16 vCPUs (AMD EPYC)."]}